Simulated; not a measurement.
{"formula": "Cs3La2BiSe6", "space_group": "C2/m", "property": "effective masses", "method": {"name": "r²SCAN+rVV10 without spin–orbit coupling or phonons, as the bare bands' conductivity masses, averaged over each edge's carriers at 300 K", "program": "The DFT code and BoltzTraP2 26.3.1", "known_error": "Without spin–orbit coupling, masses in compounds of Tl, Pb, Bi, Po or At can be far off, and in our tests on two lead chalcogenides were about four times the measured ones or more."}, "notes": ["A carrier's mass is the harmonic mean over directions.", "The distance to the next band is the least at one k-point, among the states within 0.1 eV of the edge.", "Spin–orbit coupling on its heavy atoms can change the masses markedly.", "Coordinates of k are in the reciprocal axes of the conventional cell.", "The remaining notes are on the crystal's structure and ground state.", "Without spin–orbit coupling, the gap in r²SCAN+rVV10 of a compound of Pb, Bi or Po can be far wider than the real one, as it is in PbTe and Bi₂Te₃.", "With spin–orbit coupling a gap in r²SCAN+rVV10 is usually too narrow, so it needn't be nearer the real one than the gap without."], "values": {"electron_mass_mₑ": 0.68, "electron_masses_by_direction_mₑ": {"at 2° from the normal to the ab plane": 0.59, "along b": 0.73, "at 2° from a": 0.74}, "electron_density_of_states_mass_mₑ": 1.5, "effective_density_of_conduction_states_at_300_K_per_cm3": 4.8e+19, "conduction_bottom_at": "zone-boundary point k = (0, 1, 0)", "distance_to_the_next_conduction_band_eV": 0.23, "hole_mass_mₑ": 2.0, "hole_masses_by_direction_mₑ": {"along b": 1.4, "at 4° from a": 1.5, "at 4° from the normal to the ab plane": 7.8}, "hole_density_of_states_mass_mₑ": 5.9, "effective_density_of_valence_states_at_300_K_per_cm3": 3.6e+20, "valence_top_at": "near k = (0.15, 0.31, −0.28)", "distance_to_the_next_valence_band_eV": 0.06}, "structure": {"cell": {"a": 7.632, "b": 13.22, "c": 8.704, "beta": 107}, "sites": [["Cs", "2a", 0, 0, 0], ["Cs", "4g", 0, 0.3331, 0], ["La", "4h", 0, 0.1667, 0.5], ["Bi", "2d", 0, 0.5, 0.5], ["Se", "4i", 0.2357, 0, 0.6939], ["Se", "8j", 0.2291, 0.3355, 0.6936]], "relaxed_in": "r²SCAN+rVV10", "starting_structure": "a calculated one from the Alexandria database"}, "ground_state": {"method": "r²SCAN+rVV10", "program": "dft", "energy_above_hull_meV_per_atom": 2, "magnetic_order": "none"}, "run_times": {"this_property": ["r²SCAN+rVV10 single point with band energies, 6 runs (12 atoms, 3×3×3 k-mesh): from 17 s (bands at 55 k-points) to 48 s (bands at 320 k-points) on 16 vCPUs (Intel Xeon), summing to 3.4 min.", "r²SCAN+rVV10 single point with band energies (12 atoms, 3×3×3 k-mesh, bands at 1 k-point): 13 s on 4 vCPUs (Intel Xeon).", "BoltzTraP2, band interpolation and Boltzmann transport (12 atoms, 8 bands, 614 irreducible k-points): 30 s on 4 vCPUs (AMD EPYC).", "Together these used 57 vCPU-minutes."]}}